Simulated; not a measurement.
{"material": "amorphous Sb₅S₄₈Te₄₇", "nominal_atomic_percent": {"S": 48.0, "Sb": 5.0, "Te": 47.0}, "how_its_cells_were_made": "A learned potential (a NEP) cooled 6 melts of about 99 atoms (starting temperature 1200 K) at 0.7 K/ps, under 0.3 GPa, and another, PET-MAD, annealed them. VASP, in r²SCAN+rVV10 without spin, then relaxed each glass's atoms and volume at 0 K. The melts were cooled under a load, which was chosen to bring six trial glasses near their measured densities. So fast a quench leaves more disorder than a real glass has, and the composition may really crystallise or unmix.", "cell": "Number 5 of 6. One cell's values scatter about the glass's.", "atoms_in_the_cell": {"S": 48, "Sb": 4, "Te": 47}, "structure": {"method": "A learned potential's quench, last relaxed in r²SCAN+rVV10 by our DFT code.", "cubic_cell_side_angstrom": 14.492, "positions_angstrom": {"S": [[0.41, 13.12, 14.36], [1.64, 1.68, 1.32], [0.82, 3.79, 3.44], [11.78, 1.55, 6.87], [6.68, 9.46, 0.62], [7.44, 6.84, 6.27], [3.51, 13.47, 5.78], [13.83, 10.91, 6.45], [2.99, 7.99, 3.13], [9.45, 9.34, 12.14], [0.7, 2.54, 6.89], [4.53, 8.7, 7.13], [4.08, 9.82, 10.61], [11.61, 14.17, 11.14], [4.73, 1.91, 6.95], [2.82, 4.14, 12.91], [10.51, 9.55, 4.3], [10.98, 9.53, 8.64], [13.77, 7.85, 8.74], [7.21, 8.61, 9.5], [9.99, 1.64, 2.87], [13.44, 0.45, 2.93], [9.49, 11.29, 4.76], [7.96, 14.28, 9.77], [10.28, 8.14, 7.4], [4.94, 2.81, 3.24], [9.93, 0.76, 7.05], [14.31, 12.89, 6.49], [11.72, 14.37, 0.09], [1.34, 5.55, 12.98], [1.08, 8.25, 5.98], [1.79, 13.4, 10.73], [5.24, 5.74, 1.17], [11.92, 10.98, 13.61], [2.57, 5.63, 8.17], [3.88, 10.39, 6.32], [9.89, 14.13, 3.29], [8.09, 14.44, 0.24], [10.69, 10.91, 11.93], [10.02, 4.46, 6.54], [2.76, 0.27, 2.19], [6.97, 11.06, 1.8], [4.95, 8.18, 3.55], [4.84, 10.63, 12.29], [4.98, 14.24, 11.61], [0.53, 4.32, 10.05], [1.92, 0.07, 9.11], [4.69, 2.49, 8.83]], "Sb": [[8.51, 6.71, 8.52], [0.88, 9.7, 8.08], [9.96, 1.55, 0.31], [0.17, 4.87, 7.67]], "Te": [[4.36, 13.96, 13.9], [7.9, 10.7, 6.54], [12.94, 3.33, 0.18], [10.3, 9.11, 1.92], [1.43, 13.98, 4.52], [6.6, 2.67, 12.14], [14.28, 6.53, 2.98], [3.0, 6.83, 6.17], [6.62, 14.47, 6.52], [9.4, 11.5, 8.64], [3.02, 12.56, 7.96], [0.62, 8.84, 14.3], [7.91, 5.06, 12.66], [1.17, 11.31, 3.29], [13.68, 2.38, 10.51], [5.8, 6.81, 12.86], [14.24, 11.82, 10.41], [6.7, 12.57, 11.05], [2.45, 11.83, 13.48], [13.45, 7.9, 11.15], [9.66, 1.07, 10.97], [6.21, 4.77, 3.28], [10.19, 5.14, 3.0], [2.47, 7.0, 0.87], [12.24, 6.04, 4.75], [12.79, 13.59, 8.98], [5.13, 7.49, 10.17], [11.57, 3.62, 8.26], [2.38, 2.98, 5.24], [11.33, 5.63, 0.61], [6.42, 4.33, 9.23], [5.93, 4.97, 6.36], [6.45, 1.75, 0.32], [13.71, 9.2, 2.23], [6.49, 13.76, 3.95], [3.43, 11.28, 1.78], [11.83, 3.67, 12.09], [3.63, 3.75, 0.75], [0.77, 0.8, 13.58], [8.33, 2.53, 6.28], [10.72, 7.29, 11.45], [5.52, 10.79, 3.92], [12.08, 13.66, 4.42], [10.75, 12.26, 0.81], [2.23, 7.59, 11.74], [8.05, 7.6, 1.57], [13.11, 2.85, 3.66]]}}, "density": {"method": "The volume that VASP's r²SCAN+rVV10 gave after the learned potential's quench.", "known_error": "It was about 4% under the measured density in 32 chalcogenide glasses and films.", "g_per_cm3": 4.38}, "thermal_conductivity": {"method": "Calculated by the harmonic theory of Allen and Feldman, in r²SCAN+rVV10 without spin, by our plane-wave PAW DFT code. That relaxed the cell's atoms again at its volume, to 0.003 eV/Å, and found its force constants by perturbation theory, at 300 eV and Γ. They were interpolated to 4×4×4 wavevectors. The long-ranged forces of the Born charges are left out in this cell, where the filled and empty levels at that k-point, which may be a defect's, lie within 0.5 eV, and the levels there are smeared by 0.05 eV. A mode's diffusivity sums its couplings to the others by the heat flux, and we gave that sum's delta function a Gaussian's standard deviation of 0.37 meV, which is four spacings of the lower half of the modes. The modes have Bose–Einstein statistics, and the structure is frozen at every temperature. Anharmonicity, the long free paths of sound waves, any electrons' heat and a film's interfaces are left out.", "known_error": "It usually reads low, and it failed its check on changes. For about 35 chalcogenide glasses and films at room temperature, it gave a median of about 0.75 of the measured value, and 0.6 to 1.15 for eight in ten. Most bulk selenides read about 0.7, as did Ge₂Sb₂Te₅, the best-measured film, while one laboratory's films and two Te-rich glasses mostly read high. It followed the changes among bulk Ge–Ga–Se glasses, but among like tellurides it did worse than assuming none. Other temperatures are unchecked, and many such glasses soften or crystallise below 600 K.", "cautions": ["Some of these results are doubtful; see the notes after them."], "at_300_k_w_per_m_k": 0.149, "along_x_y_and_z_at_300_k_w_per_m_k": [0.164, 0.142, 0.14], "by_temperature_w_per_m_k": {"100 K": 0.138, "150 K": 0.144, "200 K": 0.147, "250 K": 0.148, "300 K": 0.149, "400 K": 0.149, "500 K": 0.15, "600 K": 0.15}, "notes_on_the_results": {"cautions": ["In this cell, some interpolated modes away from Γ are imaginary, and are left out.", "In this cell, halving or doubling the Gaussian changes the value at 100 K by 11%."]}}, "run_times": ["r²SCAN+rVV10 relaxation, perturbation theory and Allen–Feldman sums in our DFT code (99 atoms): 646 s on 16 vCPUs (AMD EPYC)."]}